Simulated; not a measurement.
{"formula": "SnTe2Se6", "space_group": "C2/m", "property": "infrared spectrum", "method": {"name": "r²SCAN+rVV10, from the harmonic vibrations at Γ and the Born charges, with the response to a field in r²SCAN", "program": "dft", "known_error": "In our tests of r²SCAN on 200 measured infrared and Raman lines of 41 crystals, half of the frequencies were within 1.6% and nine in ten within 7%, soft ones worst, but no intensity was compared with a measurement."}, "notes": ["By symmetry, the optical modes are 8Ag + 4Bg, seen in Raman spectra alone; and 4Au + 8Bu, seen in infrared spectra alone.", "Only a few kinds of bond are examined in naming a mode's motion, so it may also stretch others.", "The lines are at their harmonic, transverse frequencies. Stability away from Γ wasn't calculated. Intensities are areas, averaged over directions and for a mole of the formula as it's written. A relative one has the largest as 100, and is null where symmetry forbids the line. Brackets give the direction of the field that is absorbed. Only the main shares of the kinetic energy are given.", "The values leave out spin–orbit coupling."], "caution": "The crystal's structure or ground state is in some doubt; see the notes after the results.", "structure": {"cell": {"a": 16.757, "b": 3.902, "c": 7.707, "beta": 102.26}, "sites": [["Sn", "2a", 0, 0, 0], ["Te", "4i", 0.3341, 0, 0.6674], ["Se", "4i", 0.1657, 0, 0.0696], ["Se", "4i", 0.1604, 0, 0.5912], ["Se", "4i", 0.504, 0, 0.7532]], "relaxed_in": "r²SCAN+rVV10", "starting_structure": "a calculated one from the Alexandria database"}, "values": {"infrared_active_lines": 12, "strongest_line_cm-1": 75, "its_intensity_km_per_mol": 2357, "total_intensity_km_per_mol": 4979, "highest_polar_longitudinal_frequency_cm-1": 242, "lines": [{"frequency_cm-1": 47, "symmetry": "Ag", "relative_intensity": null, "raman_active": true, "kinetic_energy": "Se 60%, Te 40%"}, {"frequency_cm-1": 50, "symmetry": "Bu (⊥ b)", "relative_intensity": 0, "raman_active": false, "kinetic_energy": "Se 53%, Sn 30%, Te 17%"}, {"frequency_cm-1": 55, "symmetry": "Bg", "relative_intensity": null, "raman_active": true, "kinetic_energy": "Te 74%, Se 26%", "motion": "stretches Te–Se"}, {"frequency_cm-1": 62, "symmetry": "Au (∥ b)", "relative_intensity": 1, "raman_active": false, "kinetic_energy": "Sn 37%, Se 36%, Te 27%"}, {"frequency_cm-1": 65, "symmetry": "Bg", "relative_intensity": null, "raman_active": true, "kinetic_energy": "Se 78%, Te 22%"}, {"frequency_cm-1": 75, "symmetry": "Au (∥ b)", "relative_intensity": 100, "raman_active": false, "kinetic_energy": "Se 56%, Te 42%", "motion": "stretches Te–Se"}, {"frequency_cm-1": 83, "symmetry": "Ag", "relative_intensity": null, "raman_active": true, "kinetic_energy": "Se 54%, Te 46%", "motion": "stretches Te–Se"}, {"frequency_cm-1": 87, "symmetry": "Bu (⊥ b)", "relative_intensity": 29, "raman_active": false, "kinetic_energy": "Se 65%, Sn 35%"}, {"frequency_cm-1": 102, "symmetry": "Ag", "relative_intensity": null, "raman_active": true, "kinetic_energy": "Se 71%, Te 29%"}, {"frequency_cm-1": 111, "symmetry": "Bu (⊥ b)", "relative_intensity": 64, "raman_active": false, "kinetic_energy": "Te 49%, Se 48%", "motion": "stretches Te–Se"}, {"frequency_cm-1": 113, "symmetry": "Bg", "relative_intensity": null, "raman_active": true, "kinetic_energy": "Se 96%", "motion": "stretches Sn–Se"}, {"frequency_cm-1": 134, "symmetry": "Au (∥ b)", "relative_intensity": 0, "raman_active": false, "kinetic_energy": "Se 95%"}, {"frequency_cm-1": 137, "symmetry": "Ag", "relative_intensity": null, "raman_active": true, "kinetic_energy": "Se 97%"}, {"frequency_cm-1": 141, "symmetry": "Bg", "relative_intensity": null, "raman_active": true, "kinetic_energy": "Se 100%"}, {"frequency_cm-1": 145, "symmetry": "Au (∥ b)", "relative_intensity": 11, "raman_active": false, "kinetic_energy": "Se 56%, Sn 43%", "motion": "stretches Sn–Se"}, {"frequency_cm-1": 150, "symmetry": "Bu (⊥ b)", "relative_intensity": 0, "raman_active": false, "kinetic_energy": "Se 89%"}, {"frequency_cm-1": 154, "symmetry": "Bu (⊥ b)", "relative_intensity": 0, "raman_active": false, "kinetic_energy": "Se 92%"}, {"frequency_cm-1": 159, "symmetry": "Ag", "relative_intensity": null, "raman_active": true, "kinetic_energy": "Se 89%"}, {"frequency_cm-1": 164, "symmetry": "Ag", "relative_intensity": null, "raman_active": true, "kinetic_energy": "Se 93%"}, {"frequency_cm-1": 169, "symmetry": "Bu (⊥ b)", "relative_intensity": 0, "raman_active": false, "kinetic_energy": "Se 59%, Sn 33%", "motion": "stretches Sn–Se"}, {"frequency_cm-1": 173, "symmetry": "Ag", "relative_intensity": null, "raman_active": true, "kinetic_energy": "Se 94%"}, {"frequency_cm-1": 202, "symmetry": "Ag", "relative_intensity": null, "raman_active": true, "kinetic_energy": "Te 59%, Se 41%", "motion": "stretches Te–Se"}, {"frequency_cm-1": 206, "symmetry": "Bu (⊥ b)", "relative_intensity": 0, "raman_active": false, "kinetic_energy": "Sn 43%, Se 37%, Te 19%", "motion": "stretches Sn–Se"}, {"frequency_cm-1": 237, "symmetry": "Bu (⊥ b)", "relative_intensity": 4, "raman_active": false, "kinetic_energy": "Se 45%, Te 39%, Sn 17%", "motion": "stretches Te–Se"}]}, "ground_state": {"method": "r²SCAN+rVV10", "program": "dft", "energy_above_hull_meV_per_atom": 14, "magnetic_order": "none"}, "notes_on_the_results": {"notes": ["The Born charges, as means over directions and each element's atoms, are 4.36 for Sn, 5.88 for Te and −2.69 for Se. A line's dipole needn't follow from the mean Born charges, since their principal values run from 0.88 to 7.25 for Sn, from 1.59 to 8.99 for Te and from −5.31 to −0.43 for Se.", "The remaining notes are on the crystal's structure and ground state.", "In r²SCAN+rVV10, a gap as narrow as this crystal's is often half the real one, or less."]}, "run_times": {"this_property": ["r²SCAN+rVV10 finite-difference Γ-point phonons with their ground state (9 atoms, 160 k-points): 1.8 min on 16 vCPUs (AMD EPYC).", "r²SCAN DFPT permittivity and Born charges with their ground state (9 atoms, 160 k-points, further k-points of its own for the field's response): 77 s on 16 vCPUs (AMD EPYC).", "Together these used 49 vCPU-minutes."]}}